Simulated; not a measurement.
{"formula": "K2CaInSb2", "space_group": "Ibam", "property": "electric field gradients and quadrupole couplings", "method": {"name": "r²SCAN+rVV10", "program": "dft", "known_error": "In our tests on 74 crystals, 83 quadrupole couplings of various elements lay typically 10% from the measured ones, and within 25% four times in five, though small ones can be far off."}, "notes": ["The gradients are for atoms at rest. Vzz is the tensor's principal value of largest size. A coupling is the size of eQVzz/h, for the isotope's tabulated quadrupole moment Q (Stone, IAEA, INDC(NDS)-0833, 2021).", "Spin–orbit coupling is left out, which can move the gradients at and beside In and Sb. In our tests it moved some heavy elements' by next to nothing, and Bi's in Bi₂Se₃ by over half."], "caution": "Some of these results are doubtful; see the notes after them.", "values": {"sites": {"K": {"Vzz_1e21_V_per_m2": -0.72, "asymmetry": 0.78, "isotope": "39K", "quadrupole_coupling_size_MHz": 1.05, "highest_NQR_line_MHz": 0.576}, "Ca": {"Vzz_1e21_V_per_m2": -0.9, "asymmetry": 0.4, "isotope": "43Ca", "quadrupole_coupling_size_MHz": 0.891, "highest_NQR_line_MHz": 0.188}, "In": {"Vzz_1e21_V_per_m2": -3.55, "asymmetry": 0.27, "isotope": "115In", "quadrupole_coupling_size_MHz": 66.3, "highest_NQR_line_MHz": 11.0}, "Sb": {"Vzz_1e21_V_per_m2": 23.2, "asymmetry": 0.92, "Vzz_axis": "at 37° to its shortest bond (to In)", "isotope": "121Sb", "quadrupole_coupling_size_MHz": 304, "highest_NQR_line_MHz": 81.5}}}, "structure": {"cell": {"a": 7.034, "b": 16.576, "c": 7.383}, "sites": [["K", "8j", 0.2338, 0.3222, 0], ["Ca", "4a", 0, 0, 0.25], ["In", "4b", 0.5, 0, 0.25], ["Sb", "8j", 0.2456, 0.607, 0]], "relaxed_in": "r²SCAN+rVV10", "starting_structure": "a calculated one from the Alexandria database"}, "ground_state": {"method": "r²SCAN+rVV10", "program": "dft", "energy_above_hull_meV_per_atom": 66, "magnetic_order": "none"}, "notes_on_the_results": {"notes": ["By Löwdin's projections, Sb's p orbital along the axis of Vzz holds 1.20 electrons, and the two across it 1.45 each on average. These counts move charge from anions to cations, so they compare only between sites with like neighbours, and to about 0.03 electron. In our tests such counts followed large changes of a gradient, but not always those of about 10%.", "At K, Ca and In, a coarser mesh of k-points may change the gradient by up to a quarter, or by 0.04 × 10²¹ V/m² where it is small.", "Where the asymmetry is near 1, Vzz's sign and axis say little."]}, "run_times": {"this_property": ["r²SCAN+rVV10 single point with electric field gradients, 2 runs (12 atoms): 21 s (200 k-points) and 28 s (480 k-points) on 16 vCPUs (Intel Xeon).", "r²SCAN+rVV10 single point (12 atoms, 200 k-points): 30 s on 16 vCPUs (Intel Xeon).", "Together these used 21 vCPU-minutes."]}}